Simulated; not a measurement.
{"material": "monolayer WSe₂ on Tl(0001)", "family": "contacts to monolayer semiconductors", "design": {"channel": "WSe2", "contact": "Tl", "face": null}, "system": "monolayer WSe₂ on Tl(0001)", "channel": "WSe₂", "contact": "Tl", "contact_structure": "hcp", "contact_face": "(0001)", "method": "One unstrained sheet on a slab of the contact, relaxed in r²SCAN+rVV10 by our DFT code, with 0.1 eV of Gaussian smearing, from a structure that the learned potential PET-MAD had chosen and relaxed. The free sheet's HSE06 band edges, with spin–orbit shifts from r²SCAN in VASP, are placed by the electrostatic potential at the sheet's innermost atoms. The values are the cells' weighted mean.", "check_against_measurements": {"summary": "Against published spectra of 18 monolayers on clean conductors (such as those of Bruix et al.), hole barriers were 0.20 eV off (root mean square, and 0.64 at worst), and the change from one channel to another 0.13 eV off, while three monolayer transistors' electron barriers (Xing et al. and Liu et al.) were 0.16 to 0.63 eV under the calculated ones. The change from one contact to another is much less sure: in those spectra it was 0.23 eV off, no better than predicting no change (0.20), and in devices, mostly of thicker flakes that were calculated as one sheet, it was 0.34 eV off against 0.42, a gain that rests on one laboratory's series, with only 5 of 14 large calculated changes measured at half their size or more. One more measured contact gave no result, as its relaxation didn't settle. A later comparison, with one spectrum each of MoSSe, WSSe, PtTe₂, phosphorene, arsenene and PbI₂ (such as that of Sakano et al.), was worse: their hole barriers were 0.38 eV off (0.73 for phosphorene), and a change of channel 0.41 eV, against 0.73 for predicting none. Beyond those, only the dichalcogenides of Mo and W, PtSe₂, InSe and GaSe were compared. The other properties, the metallic compounds and most of the other contacts weren't.", "properties": {"electron barrier": {"bar": "missed, with an error of 0.23 eV in a change of contact in spectra, against 0.20 for predicting no change, though it met the bar in devices and, over all the spectra, for a change of channel", "least_change_taken_as_resolved": "0.45 eV"}, "hole barrier": {"bar": "missed, with an error of 0.23 eV in a change of contact in spectra, against 0.20 for predicting no change, though it met the bar in devices and, over all the spectra, for a change of channel", "least_change_taken_as_resolved": "0.45 eV"}}, "failed": {"a barrier's change between two contacts, against spectra": "an error in a change of 0.23 eV, against a bar of 0.40 and 0.20 for predicting no change, though it beat that against devices"}}, "limits": "This is an ideal, clean and static contact to an undoped sheet, unlike a metal that is evaporated straight onto one. The free sheet's edges are moved rigidly, which leaves out the contact's screening of the gap and the mixing of their states. Barriers read from transistors can be far lower. Only pure Fe, Co and Ni have spin, and no charge density wave is looked for. The sheet can shift one thin slab's work function by up to about 0.3 eV.", "definitions": "The electron barrier is the sheet's conduction edge less the Fermi level, and the hole barrier the Fermi level less its valence edge. The spacing is between the two facing planes of atoms. The work of separation parts the two without letting either relax.", "free_sheet": {"structure": "2H", "lattice_A": [3.299, 3.299], "ionisation_energy_eV": 5.229, "electron_affinity_eV": 3.48}, "values": {"electron_barrier_eV": 0.397, "hole_barrier_eV": 1.352, "work_function_of_slab_underside_eV": 3.559, "vacuum_level_change_on_adding_sheet_eV": 0.339, "rigid_work_of_separation_J_per_m2": 0.428, "spacing_between_outer_planes_A": 3.266}, "cells": [{"contact_thickness": "4 planes", "contact_strains": [-0.0212, -0.0212], "area_A2": 122.51, "weight": 0.5, "values": {"electron_barrier_eV": 0.401, "hole_barrier_eV": 1.348, "work_function_of_slab_underside_eV": 3.523, "vacuum_level_change_on_adding_sheet_eV": 0.379, "rigid_work_of_separation_J_per_m2": 0.448, "spacing_between_outer_planes_A": 3.265}, "largest_force_eV_per_A": 0.014, "structure_from_learned_potential": {"cell_A": [[-3.299, 11.427, 0.0], [-8.247, -8.57, 0.0], [0.0, 0.0, 29.169]], "symbols": ["W", "Se", "Se", "W", "Se", "Se", "W", "Se", "Se", "W", "Se", "Se", "W", "Se", "Se", "W", "Se", "Se", "W", "Se", "Se", "W", "Se", "Se", "W", "Se", "Se", "W", "Se", "Se", "W", "Se", "Se", "W", "Se", "Se", "W", "Se", "Se", "Tl", "Tl", "Tl", "Tl", "Tl", "Tl", "Tl", "Tl", "Tl", "Tl", "Tl", "Tl", "Tl", "Tl", "Tl", "Tl", "Tl", "Tl", "Tl", "Tl", "Tl", "Tl", "Tl", "Tl", "Tl", "Tl", "Tl", "Tl", "Tl", "Tl", "Tl", "Tl", "Tl", "Tl", "Tl", "Tl", "Tl", "Tl", "Tl", "Tl", "Tl", "Tl", "Tl", "Tl", "Tl", "Tl", "Tl", "Tl"], "positions_A": [[-11.093, -5.911, 20.501], [-11.093, -4.008, 22.169], [-11.092, -4.01, 18.837], [-12.742, -3.058, 20.5], [-12.742, -1.153, 22.168], [-12.742, -1.155, 18.84], [-14.392, -0.199, 20.501], [-14.391, 1.706, 22.169], [-14.389, 1.706, 18.842], [-9.446, -3.055, 20.5], [-9.444, -1.152, 22.168], [-9.445, -1.151, 18.837], [-11.094, -0.2, 20.5], [-11.094, 1.705, 22.168], [-11.09, 1.705, 18.839], [-12.742, 2.659, 20.5], [-12.743, 4.563, 22.168], [-12.739, 4.563, 18.84], [-7.797, -0.198, 20.5], [-7.795, 1.705, 22.168], [-7.795, 1.705, 18.839], [-9.445, 2.659, 20.5], [-9.445, 4.563, 22.168], [-9.443, 4.563, 18.84], [-11.094, 5.517, 20.501], [-11.094, 7.42, 22.168], [-11.094, 7.421, 18.839], [-4.495, -0.196, 20.502], [-4.494, 1.707, 22.169], [-4.493, 1.706, 18.839], [-6.145, 2.657, 20.5], [-6.144, 4.561, 22.168], [-6.146, 4.559, 18.84], [-7.796, 5.514, 20.501], [-7.795, 7.419, 22.169], [-7.795, 7.419, 18.842], [-9.446, 8.373, 20.501], [-9.444, 10.276, 22.168], [-9.443, 10.28, 18.842], [-7.426, 7.152, 15.561], [-7.419, -5.21, 15.596], [0.004, -0.009, 15.58], [-3.295, -0.958, 15.562], [-6.586, -1.887, 15.572], [-2.462, 2.373, 15.597], [-5.766, 1.44, 15.586], [-9.06, 0.476, 15.577], [-1.671, 5.728, 15.598], [-4.972, 4.765, 15.59], [-8.268, 3.82, 15.565], [-4.135, 8.099, 15.564], [-6.048, -3.809, 12.638], [-9.346, -4.761, 12.638], [-1.924, 0.476, 12.638], [-5.223, -0.476, 12.638], [-8.522, -1.428, 12.638], [-4.398, 2.857, 12.638], [-7.697, 1.904, 12.638], [-10.996, 0.952, 12.638], [-3.574, 6.19, 12.638], [-6.872, 5.238, 12.638], [-6.872, -7.142, 12.638], [-2.749, -2.857, 12.638], [-7.422, 7.142, 9.849], [-7.422, -5.238, 9.849], [0.0, 0.0, 9.849], [-3.299, -0.952, 9.849], [-6.598, -1.904, 9.849], [-2.474, 2.381, 9.849], [-5.773, 1.428, 9.849], [-9.072, 0.476, 9.849], [-1.649, 5.714, 9.849], [-4.948, 4.761, 9.849], [-8.247, 3.809, 9.849], [-4.124, 8.094, 9.849], [-6.048, -3.809, 7.0], [-9.346, -4.761, 7.0], [-1.924, 0.476, 7.0], [-5.223, -0.476, 7.0], [-8.522, -1.428, 7.0], [-4.398, 2.857, 7.0], [-7.697, 1.904, 7.0], [-10.996, 0.952, 7.0], [-3.574, 6.19, 7.0], [-6.872, 5.238, 7.0], [-6.872, -7.142, 7.0], [-2.749, -2.857, 7.0]]}, "structure_after_dft": {"cell_A": [[-3.299, 11.427, 0.0], [-8.247, -8.57, 0.0], [0.0, 0.0, 29.169]], "symbols": ["W", "Se", "Se", "W", "Se", "Se", "W", "Se", "Se", "W", "Se", "Se", "W", "Se", "Se", "W", "Se", "Se", "W", "Se", "Se", "W", "Se", "Se", "W", "Se", "Se", "W", "Se", "Se", "W", "Se", "Se", "W", "Se", "Se", "W", "Se", "Se", "Tl", "Tl", "Tl", "Tl", "Tl", "Tl", "Tl", "Tl", "Tl", "Tl", "Tl", "Tl", "Tl", "Tl", "Tl", "Tl", "Tl", "Tl", "Tl", "Tl", "Tl", "Tl", "Tl", "Tl", "Tl", "Tl", "Tl", "Tl", "Tl", "Tl", "Tl", "Tl", "Tl", "Tl", "Tl", "Tl", "Tl", "Tl", "Tl", "Tl", "Tl", "Tl", "Tl", "Tl", "Tl", "Tl", "Tl", "Tl"], "positions_A": [[-11.085, -5.907, 20.403], [-11.087, -4.004, 22.07], [-11.09, -4.004, 18.73], [-12.738, -3.055, 20.405], [-12.735, -1.15, 22.072], [-12.741, -1.151, 18.741], [-14.386, -0.195, 20.411], [-14.384, 1.713, 22.074], [-14.383, 1.708, 18.745], [-9.441, -3.05, 20.403], [-9.437, -1.146, 22.068], [-9.439, -1.146, 18.729], [-11.087, -0.196, 20.404], [-11.084, 1.709, 22.068], [-11.087, 1.706, 18.731], [-12.733, 2.664, 20.406], [-12.736, 4.569, 22.07], [-12.734, 4.566, 18.731], [-7.79, -0.192, 20.401], [-7.789, 1.712, 22.065], [-7.788, 1.712, 18.724], [-9.438, 2.663, 20.399], [-9.441, 4.566, 22.068], [-9.441, 4.57, 18.729], [-11.089, 5.522, 20.403], [-11.091, 7.425, 22.071], [-11.088, 7.429, 18.733], [-4.488, -0.191, 20.407], [-4.489, 1.714, 22.07], [-4.486, 1.711, 18.732], [-6.139, 2.662, 20.4], [-6.142, 4.565, 22.069], [-6.144, 4.568, 18.733], [-7.792, 5.519, 20.405], [-7.792, 7.423, 22.074], [-7.792, 7.428, 18.745], [-9.442, 8.38, 20.408], [-9.44, 10.286, 22.071], [-9.435, 10.286, 18.738], [-7.41, 7.137, 15.434], [-7.408, -5.235, 15.474], [0.01, 0.023, 15.477], [-3.306, -0.947, 15.435], [-6.614, -1.909, 15.455], [-2.474, 2.381, 15.48], [-5.786, 1.412, 15.483], [-9.084, 0.49, 15.498], [-1.658, 5.724, 15.483], [-4.94, 4.752, 15.471], [-8.228, 3.804, 15.492], [-4.124, 8.115, 15.449], [-6.048, -3.809, 12.646], [-9.346, -4.761, 12.646], [-1.924, 0.476, 12.646], [-5.223, -0.476, 12.646], [-8.522, -1.428, 12.646], [-4.398, 2.857, 12.646], [-7.697, 1.904, 12.646], [-10.996, 0.952, 12.646], [-3.574, 6.19, 12.646], [-6.872, 5.238, 12.646], [-6.872, -7.142, 12.646], [-2.749, -2.857, 12.646], [-7.422, 7.142, 10.039], [-7.422, -5.238, 10.039], [0.0, 0.0, 10.039], [-3.299, -0.952, 10.039], [-6.598, -1.904, 10.039], [-2.474, 2.381, 10.039], [-5.773, 1.428, 10.039], [-9.072, 0.476, 10.039], [-1.649, 5.714, 10.039], [-4.948, 4.761, 10.039], [-8.247, 3.809, 10.039], [-4.124, 8.094, 10.039], [-6.048, -3.809, 7.259], [-9.346, -4.761, 7.259], [-1.924, 0.476, 7.259], [-5.223, -0.476, 7.259], [-8.522, -1.428, 7.259], [-4.398, 2.857, 7.259], [-7.697, 1.904, 7.259], [-10.996, 0.952, 7.259], [-3.574, 6.19, 7.259], [-6.872, 5.238, 7.259], [-6.872, -7.142, 7.259], [-2.749, -2.857, 7.259]]}}, {"contact_thickness": "5 planes", "contact_strains": [-0.0212, -0.0212], "area_A2": 122.51, "weight": 0.5, "values": {"electron_barrier_eV": 0.394, "hole_barrier_eV": 1.355, "work_function_of_slab_underside_eV": 3.595, "vacuum_level_change_on_adding_sheet_eV": 0.299, "rigid_work_of_separation_J_per_m2": 0.409, "spacing_between_outer_planes_A": 3.268}, "largest_force_eV_per_A": 0.02, "structure_from_learned_potential": {"cell_A": [[-3.299, 11.427, 0.0], [-8.247, -8.57, 0.0], [0.0, 0.0, 32.081]], "symbols": ["W", "Se", "Se", "W", "Se", "Se", "W", "Se", "Se", "W", "Se", "Se", "W", "Se", "Se", "W", "Se", "Se", "W", "Se", "Se", "W", "Se", "Se", "W", "Se", "Se", "W", "Se", "Se", "W", "Se", "Se", "W", "Se", "Se", "W", "Se", "Se", "Tl", "Tl", "Tl", "Tl", "Tl", "Tl", "Tl", "Tl", "Tl", "Tl", "Tl", "Tl", "Tl", "Tl", "Tl", "Tl", "Tl", "Tl", "Tl", "Tl", "Tl", "Tl", "Tl", "Tl", "Tl", "Tl", "Tl", "Tl", "Tl", "Tl", "Tl", "Tl", "Tl", "Tl", "Tl", "Tl", "Tl", "Tl", "Tl", "Tl", "Tl", "Tl", "Tl", "Tl", "Tl", "Tl", "Tl", "Tl", "Tl", "Tl", "Tl", "Tl", "Tl", "Tl", "Tl", "Tl", "Tl", "Tl", "Tl", "Tl"], "positions_A": [[-11.103, -5.91, 23.413], [-11.103, -4.007, 25.081], [-11.102, -4.008, 21.75], [-12.752, -3.057, 23.412], [-12.753, -1.152, 25.08], [-12.753, -1.154, 21.752], [-14.403, -0.198, 23.413], [-14.401, 1.707, 25.081], [-14.4, 1.707, 21.754], [-9.456, -3.054, 23.412], [-9.455, -1.151, 25.08], [-9.455, -1.15, 21.75], [-11.104, -0.199, 23.412], [-11.104, 1.706, 25.079], [-11.101, 1.706, 21.751], [-12.752, 2.66, 23.412], [-12.753, 4.564, 25.08], [-12.749, 4.564, 21.752], [-7.807, -0.197, 23.412], [-7.805, 1.706, 25.079], [-7.805, 1.706, 21.751], [-9.455, 2.66, 23.412], [-9.455, 4.564, 25.08], [-9.453, 4.564, 21.752], [-11.104, 5.518, 23.413], [-11.104, 7.421, 25.08], [-11.104, 7.423, 21.752], [-4.505, -0.195, 23.414], [-4.505, 1.708, 25.081], [-4.503, 1.707, 21.751], [-6.155, 2.658, 23.412], [-6.155, 4.562, 25.08], [-6.156, 4.56, 21.752], [-7.806, 5.516, 23.413], [-7.805, 7.42, 25.081], [-7.806, 7.42, 21.753], [-9.456, 8.374, 23.413], [-9.454, 10.278, 25.08], [-9.453, 10.281, 21.754], [-7.438, 7.157, 18.466], [-7.432, -5.2, 18.504], [-0.004, -0.005, 18.486], [-3.302, -0.952, 18.466], [-6.595, -1.879, 18.477], [-2.469, 2.379, 18.506], [-5.773, 1.448, 18.492], [-9.067, 0.482, 18.481], [-1.684, 5.735, 18.506], [-4.985, 4.769, 18.499], [-8.281, 3.827, 18.469], [-4.144, 8.103, 18.468], [-6.048, -3.809, 15.547], [-9.346, -4.761, 15.547], [-1.924, 0.476, 15.547], [-5.223, -0.476, 15.547], [-8.522, -1.428, 15.547], [-4.398, 2.857, 15.547], [-7.697, 1.904, 15.547], [-10.996, 0.952, 15.547], [-3.574, 6.19, 15.547], [-6.872, 5.238, 15.547], [-6.872, -7.142, 15.547], [-2.749, -2.857, 15.547], [-7.422, 7.142, 12.702], [-7.422, -5.238, 12.702], [0.0, 0.0, 12.702], [-3.299, -0.952, 12.702], [-6.598, -1.904, 12.702], [-2.474, 2.381, 12.702], [-5.773, 1.428, 12.702], [-9.072, 0.476, 12.702], [-1.649, 5.714, 12.702], [-4.948, 4.761, 12.702], [-8.247, 3.809, 12.702], [-4.124, 8.094, 12.702], [-6.048, -3.809, 9.868], [-9.346, -4.761, 9.868], [-1.924, 0.476, 9.868], [-5.223, -0.476, 9.868], [-8.522, -1.428, 9.868], [-4.398, 2.857, 9.868], [-7.697, 1.904, 9.868], [-10.996, 0.952, 9.868], [-3.574, 6.19, 9.868], [-6.872, 5.238, 9.868], [-6.872, -7.142, 9.868], [-2.749, -2.857, 9.868], [-7.422, 7.142, 7.0], [-7.422, -5.238, 7.0], [0.0, 0.0, 7.0], [-3.299, -0.952, 7.0], [-6.598, -1.904, 7.0], [-2.474, 2.381, 7.0], [-5.773, 1.428, 7.0], [-9.072, 0.476, 7.0], [-1.649, 5.714, 7.0], [-4.948, 4.761, 7.0], [-8.247, 3.809, 7.0], [-4.124, 8.094, 7.0]]}, "structure_after_dft": {"cell_A": [[-3.299, 11.427, 0.0], [-8.247, -8.57, 0.0], [0.0, 0.0, 32.081]], "symbols": ["W", "Se", "Se", "W", "Se", "Se", "W", "Se", "Se", "W", "Se", "Se", "W", "Se", "Se", "W", "Se", "Se", "W", "Se", "Se", "W", "Se", "Se", "W", "Se", "Se", "W", "Se", "Se", "W", "Se", "Se", "W", "Se", "Se", "W", "Se", "Se", "Tl", "Tl", "Tl", "Tl", "Tl", "Tl", "Tl", "Tl", "Tl", "Tl", "Tl", "Tl", "Tl", "Tl", "Tl", "Tl", "Tl", "Tl", "Tl", "Tl", "Tl", "Tl", "Tl", "Tl", "Tl", "Tl", "Tl", "Tl", "Tl", "Tl", "Tl", "Tl", "Tl", "Tl", "Tl", "Tl", "Tl", "Tl", "Tl", "Tl", "Tl", "Tl", "Tl", "Tl", "Tl", "Tl", "Tl", "Tl", "Tl", "Tl", "Tl", "Tl", "Tl", "Tl", "Tl", "Tl", "Tl", "Tl", "Tl", "Tl"], "positions_A": [[-11.094, -5.905, 23.224], [-11.097, -4.003, 24.891], [-11.099, -4.003, 21.552], [-12.748, -3.054, 23.226], [-12.745, -1.149, 24.892], [-12.75, -1.15, 21.562], [-14.396, -0.194, 23.231], [-14.393, 1.714, 24.893], [-14.392, 1.71, 21.566], [-9.45, -3.049, 23.224], [-9.447, -1.145, 24.889], [-9.449, -1.146, 21.551], [-11.096, -0.195, 23.224], [-11.094, 1.71, 24.888], [-11.096, 1.707, 21.552], [-12.742, 2.665, 23.226], [-12.745, 4.57, 24.89], [-12.744, 4.568, 21.553], [-7.8, -0.19, 23.221], [-7.799, 1.714, 24.886], [-7.798, 1.713, 21.546], [-9.448, 2.664, 23.219], [-9.451, 4.567, 24.888], [-9.451, 4.572, 21.55], [-11.098, 5.524, 23.223], [-11.1, 7.427, 24.891], [-11.099, 7.431, 21.554], [-4.497, -0.189, 23.227], [-4.499, 1.716, 24.89], [-4.495, 1.712, 21.554], [-6.149, 2.664, 23.221], [-6.152, 4.566, 24.889], [-6.154, 4.569, 21.554], [-7.802, 5.52, 23.225], [-7.802, 7.425, 24.893], [-7.802, 7.429, 21.566], [-9.452, 8.382, 23.228], [-9.449, 10.287, 24.891], [-9.444, 10.288, 21.559], [-7.406, 7.13, 18.253], [-7.406, -5.244, 18.29], [0.009, 0.022, 18.296], [-3.312, -0.951, 18.252], [-6.615, -1.917, 18.272], [-2.479, 2.377, 18.292], [-5.792, 1.406, 18.304], [-9.085, 0.487, 18.323], [-1.656, 5.72, 18.297], [-4.938, 4.751, 18.287], [-8.226, 3.797, 18.316], [-4.12, 8.118, 18.266], [-6.048, -3.809, 15.51], [-9.346, -4.761, 15.51], [-1.924, 0.476, 15.51], [-5.223, -0.476, 15.51], [-8.522, -1.428, 15.51], [-4.398, 2.857, 15.51], [-7.697, 1.904, 15.51], [-10.996, 0.952, 15.51], [-3.574, 6.19, 15.51], [-6.872, 5.238, 15.51], [-6.872, -7.142, 15.51], [-2.749, -2.857, 15.51], [-7.422, 7.142, 12.844], [-7.422, -5.238, 12.844], [0.0, 0.0, 12.844], [-3.299, -0.952, 12.844], [-6.598, -1.904, 12.844], [-2.474, 2.381, 12.844], [-5.773, 1.428, 12.844], [-9.072, 0.476, 12.844], [-1.649, 5.714, 12.844], [-4.948, 4.761, 12.844], [-8.247, 3.809, 12.844], [-4.124, 8.094, 12.844], [-6.048, -3.809, 10.183], [-9.346, -4.761, 10.183], [-1.924, 0.476, 10.183], [-5.223, -0.476, 10.183], [-8.522, -1.428, 10.183], [-4.398, 2.857, 10.183], [-7.697, 1.904, 10.183], [-10.996, 0.952, 10.183], [-3.574, 6.19, 10.183], [-6.872, 5.238, 10.183], [-6.872, -7.142, 10.183], [-2.749, -2.857, 10.183], [-7.422, 7.142, 7.42], [-7.422, -5.238, 7.42], [0.0, 0.0, 7.42], [-3.299, -0.952, 7.42], [-6.598, -1.904, 7.42], [-2.474, 2.381, 7.42], [-5.773, 1.428, 7.42], [-9.072, 0.476, 7.42], [-1.649, 5.714, 7.42], [-4.948, 4.761, 7.42], [-8.247, 3.809, 7.42], [-4.124, 8.094, 7.42]]}}], "run_times": ["starting structure from the learned potential PET-MAD, 2 runs (87 to 99 atoms): 47 to 50 s each on 16 vCPUs (AMD EPYC).", "r²SCAN+rVV10 relaxation in our DFT code (87 atoms): 810 s on 16 vCPUs (AMD EPYC).", "r²SCAN+rVV10 single point in our DFT code, 2 runs (87 to 99 atoms): 84 to 125 s each on 60 vCPUs (AMD EPYC).", "r²SCAN+rVV10 single points on the whole and its two parts in our DFT code (87 atoms): 251 s on 16 vCPUs (AMD EPYC).", "r²SCAN+rVV10 relaxation in our DFT code (99 atoms): 495 s on 60 vCPUs (AMD EPYC).", "r²SCAN+rVV10 single points on the whole and its two parts in our DFT code (99 atoms): 223 s on 60 vCPUs (Intel Xeon)."]}